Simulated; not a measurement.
{"title": "Diffusion of Bi through Re, by vacancies", "series": ["Bi in elemental metals, on the host's site", "Guests in Re, on the host's site"], "method": "Plane-wave PAW DFT in our DFT code, in a neutral periodic cell of the ideal crystal, of fixed size, at 0 K, with no zero-point energy or spin–orbit coupling. The learned potential PET-OMat-S 1.0 proposed starting structures, and gives none of the values. r²SCAN relaxed them with quicker settings: a 2×2×2 k-mesh, a smearing of 0.2 eV, coarser grids, larger cores for a host's late metals, and plane waves that fade out around 390 eV. r²SCAN's energies are single points at those structures, on a 6×6×5 mesh (interpolated from a coarser one) with that cutoff at 450 eV and a search for lower electronic and magnetic states, and are extrapolated from a smearing of 0.1 eV to none. PBEsol, RPBE and optB86b-vdW gave single points on the coarse mesh, with spin only where r²SCAN has moments and with those structures stretched to each one's own lattice, and take r²SCAN's correction for the mesh.", "search": "The potential found 7 forms and tried 36 paths between them. r²SCAN then made 8 relaxations, screened the saddles that could matter by single points, and made 8 climbing-image elastic bands, from bent starts. No saddle's vibrations were calculated. The search allows one vacancy, within 5.0 Å of the guest, and at most one host atom on a wrong site, so it leaves out clusters of vacancies. This is diffusion through the perfect lattice, while in a real film grain boundaries are often much faster.", "definitions": "The migration barrier is the highest saddle of the lowest path found on which the guest can travel without end, over the defect's lowest form. The pair has to travel as a whole, so the vacancy must also get round the guest, or leave it and come back. A binding energy is positive where the two attract. The activation energies are the highest saddle over the lone guest on its site, with and without the cost of making the vacancy, and hold at low temperature while few guests are paired. But where a vacancy costs less than the binding energy, most guests on these sites are paired in equilibrium, so the one with equilibrium vacancies counts from the pair, and equals the migration barrier. Clusters aren't allowed for. A guest that prefers another sort of site has to pay that difference too. A removed host atom joins the host. A relaxation volume is by how much the defect would swell the crystal at a fixed shape (which the bulk modulus also assumes), and directions are on the conventional cell's three axes.", "known_errors": "Against measurements, the main method's activation energies were 7% off on average (0.23 eV, and at worst 32% too low, for Pt in Pt) for self-diffusion in 9 metals, and 6% off on average (0.22 eV, and at worst 17% too high, for Al in Zr) for 14 solutes in Ni, W, Ti and Zr. Differences between guests in one host were off by 0.28 eV, which is 74% of their mean size, and 10 of the 11 over 0.3 eV had the right sign. That misses our mark for the differences. The barrier wasn't checked apart from the other terms. In tests, a final mesh 1.6 times as dense moved 9 barriers by 0.01 eV on average (0.4% of their size, and 0.03 eV at most), and 21 vacancies' formation energies by 0.03 eV on average (1.4% of their size, and 0.13 eV at most). Cells of twice the size moved 14 barriers by 0.09 eV on average (3.0% of their size, and 0.39 eV at most), and 12 vacancies' formation energies by 0.07 eV on average (2.3% of their size, and 0.29 eV at most). VASP in our DFT code's place moved 7 barriers by 0.01 eV on average (0.3% of their size, and 0.02 eV at most), and 4 vacancies' formation energies by 0.01 eV on average (0.3% of their size, and 0.02 eV at most). The search can miss a lower path or form. Of 53 routes that a test searched again, twice as hard and with other potentials, 4 ended with a saddle or a resting form over 0.1 eV lower, and 2 with one that much higher, by up to 23% of the barrier. Binding energies are less sure in proportion. The denser mesh moved 7 of them by 0.03 eV on average (9% of their size, and 0.06 eV at most), and the larger cells moved 10 by 0.04 eV (10%, and 0.14 eV at most).", "host": {"name": "Re", "structure": "hexagonal close-packed", "space_group": "P6_3/mmc (194)", "r²SCAN lattice constants, Å": [2.759, 2.759, 4.46], "r²SCAN bulk modulus, GPa": 387, "supercell": "96 sites, at least 11.04 Å from their images"}, "values": {"migration barrier, eV": {"r²SCAN": 2.07, "PBEsol": 2.14, "RPBE": 1.98, "optB86b-vdW": 2.06}, "vacancy's formation energy, eV": {"r²SCAN": 3.25, "PBEsol": 3.49, "RPBE": 3.13, "optB86b-vdW": 3.33}, "activation energy with equilibrium vacancies, eV": {"r²SCAN": 4.48, "PBEsol": 4.75, "RPBE": 4.26, "optB86b-vdW": 4.53}, "binding energy of the lowest pair, eV": {"r²SCAN": 0.84, "PBEsol": 0.88, "RPBE": 0.84, "optB86b-vdW": 0.86}, "activation energy at a fixed concentration of vacancies, eV": {"r²SCAN": 1.23, "PBEsol": 1.26, "RPBE": 1.13, "optB86b-vdW": 1.2}, "r²SCAN binding energy of a pair 4.77 Å apart, partly with the quicker settings, eV": 0.07, "the path's highest hop that moves the guest": {"in which": "the guest moves 2.35 Å", "its top over the lowest pair, eV": {"r²SCAN": 0.78, "PBEsol": 0.78, "RPBE": 0.67, "optB86b-vdW": 0.71}}, "directions": "That barrier is for travel in all three dimensions.", "agreement": "r²SCAN, PBEsol, RPBE and optB86b-vdW put the migration barrier from 1.98 to 2.14 eV, a spread of 8% of r²SCAN's value."}, "rates": {"about": "Each is log₁₀ of a rate in s⁻¹, as ν exp(−E/kT) with that functional's energy. ν is 2.8 THz, the frequency in a sine-shaped well of the limiting hop's r²SCAN height, length and mass. That leaves out the entropy and the number of equivalent hops, which can add two or more decades, and an error of 0.1 eV is 0.75 decades at 400 °C.", "one pair's passages over the highest saddle": {"100 °C": {"r²SCAN": -15.5, "PBEsol": -16.4, "RPBE": -14.2, "optB86b-vdW": -15.4}, "400 °C": {"r²SCAN": -3.1, "PBEsol": -3.6, "RPBE": -2.3, "optB86b-vdW": -3.0}, "800 °C": {"r²SCAN": 2.7, "PBEsol": 2.4, "RPBE": 3.2, "optB86b-vdW": 2.8}}, "one guest atom's, with equilibrium vacancies": {"100 °C": {"r²SCAN": -48.1, "PBEsol": -51.7, "RPBE": -45.1, "optB86b-vdW": -48.7}, "400 °C": {"r²SCAN": -21.1, "PBEsol": -23.1, "RPBE": -19.5, "optB86b-vdW": -21.5}, "800 °C": {"r²SCAN": -8.6, "PBEsol": -9.9, "RPBE": -7.6, "optB86b-vdW": -8.8}}}, "the lowest form, in r²SCAN": {"form": "The guest is on a site of Re, 0.2 Å from its centre. Empty site: Re (2.5 Å from the guest).", "guest's nearest atoms' distances, Å": {"Re": [2.78, 2.78, 2.79, 2.79, 2.82, 2.82, 2.9, 2.9, 2.95, 2.96, 2.96]}, "guest's Bader charge, e": 0.11, "guest's Bader volume, Å³": 18.6, "guest's moment, μB": 0.0, "relaxation volume, Å³": 2.7, "atoms around the guest (x y z from it, Å)": "Re 2.77 0.02 -0.17; Re 1.37 -2.41 -0.17; Re -0.11 1.70 2.20; Re -1.53 -0.75 2.20; Re 1.31 2.49 -0.15; Re -1.51 -2.38 -0.15; Re -2.89 0.03 -0.17; Re -1.47 2.49 -0.17; Re 1.32 -0.76 -2.52; Re -1.48 -0.75 -2.45; Re -0.09 1.65 -2.45"}, "the highest saddle, in r²SCAN": {"on a hop in which": "an atom of Re moves 2.68 Å", "that atom's nearest atoms' distances, Å": {"Re": [2.47, 2.53, 2.54, 2.58, 2.88, 2.94, 2.99, 3.01]}, "guest's nearest atoms' distances, Å": {"Re": [2.78, 2.78, 2.81, 2.81, 2.82, 2.84, 2.87, 2.89, 2.89, 2.94, 2.94, 3.52]}, "guest's Bader charge, e": 0.14, "guest's Bader volume, Å³": 18.0, "guest's moment, μB": 0.0, "relaxation volume, Å³": 4.7, "atoms around the guest (x y z from it, Å)": "Re -1.47 -0.75 2.23; Re 2.78 0.01 -0.09; Re -0.10 1.74 2.21; Re -1.49 -2.38 -0.11; Re 1.32 2.49 -0.08; Re 1.37 -2.47 -0.23; Re -2.87 0.04 -0.14; Re -1.46 2.49 -0.16; Re 1.34 -0.75 -2.45; Re -0.07 1.66 -2.42; Re -1.47 -0.76 -2.43"}, "path": {"about": "Energies here are r²SCAN's with the quicker settings, over form A, which is the lowest with the final ones. These hops can be repeated without end, and each round advances the guest by 2.23 Å along [0 0 1] on average.", "forms": {"A": {"energy, eV": 0.0, "form": "The guest is on a site of Re, 0.2 Å from its centre. Empty site: Re (2.5 Å from the guest)."}, "B": {"energy, eV": 0.77, "form": "The guest is on a site of Re, 0.0 Å from its centre. Empty site: Re (4.8 Å from the guest)."}, "C": {"energy, eV": 0.05, "form": "The guest is on a site of Re, 0.18 Å from its centre. Empty site: Re (2.6 Å from the guest)."}}, "hops": [{"from": "A", "to": "B", "in which": "an atom of Re moves 2.68 Å", "top, eV": 2.14}, {"from": "B", "to": "C", "in which": "an atom of Re moves 2.6 Å", "top, eV": 2.05}, {"from": "C", "to": "B", "in which": "an atom of Re moves 2.6 Å", "top, eV": 2.05}, {"from": "B", "to": "A", "in which": "an atom of Re moves 2.68 Å", "top, eV": 2.14}, {"from": "A", "to": "A", "in which": "the guest moves 2.35 Å", "top, eV": 0.77}]}, "run_times": ["r²SCAN relaxation of the perfect supercell, in our DFT code (96 atoms): 49 s on 16 vCPUs (AMD EPYC).", "r²SCAN single points at the full cutoff, on the fine mesh with a search for lower electronic states, and on the coarse mesh, in our DFT code, 2 runs (95 to 96 atoms): 520 to 532 s each on 16 vCPUs (AMD EPYC).", "single points in PBEsol, RPBE, optB86b-vdW, in our DFT code, 2 runs (95 to 96 atoms): 114 to 126 s each on 8 vCPUs (AMD EPYC).", "relaxations of a reference crystal or molecule in each functional, in our DFT code, 4 runs (2 to 6 atoms): 7 to 60 s each on 8 vCPUs (AMD EPYC).", "a search for forms and paths with the learned potential PET-OMat-S 1.0, which only proposes structures (95 atoms): 213 s on 8 vCPUs (AMD EPYC).", "a stretch of the search for the lowest path, which is many r²SCAN relaxations and elastic bands, in our DFT code (95 atoms): 104 s on one H100.", "r²SCAN single points at the full cutoff, on the fine mesh with a search for lower electronic states, and on the coarse mesh, in our DFT code, 7 runs (95 to 96 atoms): 33 to 46 s each on one H100.", "single points in PBEsol, RPBE, optB86b-vdW, in our DFT code, 2 runs (95 to 96 atoms): 11 to 33 s each on one H100.", "a search for single sites' forms with the learned potential PET-OMat-S 1.0, which only proposes structures, 2 runs (95 to 96 atoms): 50 to 129 s each on 4 vCPUs (AMD EPYC, Intel Xeon).", "r²SCAN relaxations of one site, in our DFT code, 2 runs (95 to 96 atoms): 41 to 88 s each on 8 vCPUs (AMD EPYC, AMD EPYC 9755)."]}